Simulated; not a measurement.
{"formula": "Rh3SnH", "space_group": "Pm-3m", "property": "orbital make-up of the electronic states", "method": {"name": "r²SCAN, with Löwdin's projections of the states", "program": "our DFT code", "known_error": "In our tests on 61 crystals, our DFT code and VASP agreed within 0.05 eV on a centre and 1 point on a share nine times in ten, but another choice of orbitals often changes a share by 10 to 60% of itself, and typically moves a centre by 0.1 eV, or by 0.3 for an early metal's d and 0.7 for a metal's p."}, "notes": ["Our DFT code projects the states on free atoms' orbitals, made orthogonal by Löwdin's method, and our own script averages over energy, so counts and shares are approximate.", "A shell's centre is the mean energy of the middle 80% of its filled states, over all its element's atoms, and its marks are the means around their 10% and 90% points. Its count includes its share of the bonds, so a formally empty shell has one too.", "Energies are from the Fermi level, and states are counted down to −12 eV, or −17 for Sn 5s and Sn 5p. A shell may have gaps between its marks, so its centre is a mean and needn't be a level. Weight in a distant band can pull a mark far out, and the centre too.", "Densities of states are of both spins, and are converged to about 5%, except beside narrow peaks and in dips. Those at the Fermi level are averaged over about 0.1 eV, so beside a steep edge they take in its tail.", "The rest of the states lies in shells that aren't named, such as most elements' outer s, or in no orbital, as between the atoms. Most metals' empty p shells aren't projected on, so their neighbours' counts and shares take in part of that weight.", "These states are calculated without spin–orbit coupling, which would split Sn 5p."], "values": {"filled_shells": {"Rh 4d": {"electrons_per_atom": 8.3, "centre_eV": -2.49, "lower_mark_eV": -5.1, "upper_mark_eV": -0.7}, "Sn 5s": {"electrons_per_atom": 1.3, "centre_eV": -7.97, "lower_mark_eV": -9.6, "upper_mark_eV": -1.4}, "Sn 5p": {"electrons_per_atom": 2.5, "centre_eV": -4.19, "lower_mark_eV": -5.9, "upper_mark_eV": -1.6}, "H 1s": {"electrons_per_atom": 1.1, "centre_eV": -7.57, "lower_mark_eV": -9.1, "upper_mark_eV": -3.2}}, "states_at_the_fermi_level_per_eV_per_atom": 0.51, "mean_states_per_eV_per_atom_in_ranges_from_the_fermi_level": {"−1.5 to 0 eV": 1.24, "−0.3 to 0 eV": 0.61, "0 to 0.3 eV": 0.45, "0 to 1.5 eV": 0.33}, "shares_at_the_fermi_level_percent": {"Rh 4d": 77, "Sn 5p": 8, "Sn 5s": 7, "H 1s": 2, "the rest": 6}, "states_at_the_fermi_level_per_eV_per_atom_of_its_element": {"Rh 4d": 0.65, "Sn 5s": 0.18, "Sn 5p": 0.19, "H 1s": 0.051}}, "structure": {"cell": {"a": 3.968}, "sites": [["Rh", "3c", 0, 0.5, 0.5], ["Sn", "1a", 0, 0, 0], ["H", "1b", 0.5, 0.5, 0.5]], "relaxed_in": "r²SCAN", "starting_structure": "a calculated one, made by putting other elements into a structure from the Materials Project or the Crystallography Open Database and relaxing it with the learned potential PET-OMat"}, "ground_state": {"method": "r²SCAN", "program": "our DFT code", "energy_above_hull_meV_per_atom": 0, "magnetic_order": "none"}, "notes_on_the_results": {"notes": ["Within 1.5 eV of the Fermi level the density of states, per eV and atom and averaged over about 0.1 eV, is highest (1.93) at −0.95 eV. It stays above half of that from −1.83 to −0.38 eV, which reaches beyond those 1.5 eV. Within 1.5 eV of the Fermi level it is lowest (0.11) at +1.05 eV."]}, "run_times": {"this_property": ["Our DFT code, r²SCAN single point with density of states (5 atoms, 9×9×9 k-mesh, 17×17×17 k-mesh for the density of states): 5 s on 4 vCPUs (AMD EPYC)."]}}